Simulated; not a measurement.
{"formula": "Ba10LaBi9O30", "space_group": "P-1", "property": "refractive index and optical absorption", "method": {"name": "r²SCAN by independent particles, moved to HSE06's gap, without excitons, local fields, phonons or spin–orbit coupling", "program": "dft", "known_error": "In our tests on 54 crystals with direct gaps over 1.2 eV, it missed the refractive index measured below the gap by 3% on average, while Abbe numbers were about a quarter too high, and absorption near the edge was often only half the measured."}, "notes": ["If p, d or f levels of Bi form a band edge, spin–orbit coupling mixes them, which can brighten a weak or forbidden transition, though not one that parity forbids. r²SCAN misplaces the f levels of La, so the transitions from or to them are unreliable.", "The onsets share the error of HSE06's gap. In our tests on 150 semiconductors to which it gave 1 to 4 eV, HSE06 missed the measured gap by 0.3 eV on average, and was up to about 1 eV too narrow in ionic ones.", "Coordinates of k are in the reciprocal axes of the conventional cell."], "caution": "Some of these results are doubtful; see the notes after them.", "values": {"refractive_index_at_long_wavelengths": 2.58, "electronic_permittivity": 6.66, "refractive_index_at_589_nm": 2.62, "refractive_index_at_589_nm_by_polarisation": {"at 33° from b": 2.42, "at 30° from c": 2.48, "at 5° from a": 2.94}, "birefringence_at_long_wavelengths": 0.071, "birefringence_at_589_nm": 0.513, "abbe_number": null, "onset_of_direct_absorption_at_1_per_μm_eV": 1.56, "onset_above_band_gap_eV": 0.39, "onset_of_direct_absorption_at_10_per_μm_eV": 1.67, "direct_absorption_at_589_nm_per_μm": 28, "efficiency_of_an_ideal_solar_cell_0.5_μm_thick_by_direct_absorption_percent": 21.4}, "structure": {"cell": {"a": 8.755, "b": 10.663, "c": 10.668, "alpha": 80.21, "beta": 66.13, "gamma": 66.23}, "sites": [["Ba", "2i", 0.0452, 0.3053, 0.1045], ["Ba", "2i", 0.1567, 0.8961, 0.301], ["Ba", "2i", 0.2454, 0.502, 0.5013], ["Ba", "2i", 0.3598, 0.0977, 0.6957], ["Ba", "2i", 0.448, 0.6982, 0.9012], ["La", "1a", 0, 0, 0], ["Bi", "1d", 0.5, 0, 0], ["Bi", "2i", 0.0981, 0.5999, 0.2015], ["Bi", "2i", 0.1992, 0.2003, 0.4003], ["Bi", "2i", 0.3009, 0.7984, 0.5998], ["Bi", "2i", 0.3987, 0.3995, 0.8001], ["O", "2i", 0.008, 0.1971, 0.8624], ["O", "2i", 0.0335, 0.3379, 0.5905], ["O", "2i", 0.0707, 0.7675, 0.6099], ["O", "2i", 0.1329, 0.4343, 0.7825], ["O", "2i", 0.168, 0.8598, 0.8053], ["O", "2i", 0.1973, 0.004, 0.5321], ["O", "2i", 0.2041, 0.3925, 0.2661], ["O", "2i", 0.2306, 0.534, 0.994], ["O", "2i", 0.2767, 0.9617, 0.013], ["O", "2i", 0.3316, 0.6295, 0.1859], ["O", "2i", 0.3607, 0.0669, 0.2075], ["O", "2i", 0.3913, 0.2041, 0.9295], ["O", "2i", 0.405, 0.5924, 0.6653], ["O", "2i", 0.4358, 0.7357, 0.3906], ["O", "2i", 0.4675, 0.1703, 0.4143]], "relaxed_in": "r²SCAN", "starting_structure": "a guess, made by putting other elements into another crystal's structure, and relaxing or resizing it with learned potentials"}, "ground_state": {"method": "r²SCAN", "program": "dft", "energy_above_hull_meV_per_atom": 0, "magnetic_order": "none"}, "notes_on_the_results": {"notes": ["Every transition is moved up by 0.45 eV, which makes the least direct gap 1.56 eV, as in HSE06. The band gap in HSE06 is 1.17 eV, and without phonons nothing is absorbed between the two. The calculated cell is nearly 5 copies of a smaller one, whose bands it folds together, so the least direct gap here may be an indirect gap of that smaller cell.", "The transition across r²SCAN's least direct gap, at a point near k = (0.5, 0.6, 0.2) in this cell's folded zone, is weak: its Kane energy 2|p|²/m is 0.33 eV, as a mean over polarisations. The first transition at that point whose mean Kane energy is 1 eV or more lies 0.74 eV higher.", "Up to 9 eV, the mean ε₂, smoothed by 0.1 eV, has peaks of 7.4 at 2.0 eV, 3.0 at 3.8 eV and 4.8 at 7.4 eV.", "Light of 589 nm lies above the direct gap, so the index there is the real part of a complex one, which we haven't tested and which can change fast with the wavelength. The mean index doesn't rise from 656 nm to 486, where it is 3.05 and 1.85, so it has no Abbe number.", "Sunlight (AM1.5G) offers 41.2 mA/cm² above the band gap of 1.17 eV, of which a film 500 nm thick on a mirror, with no reflection at its front, absorbs 26.8 by direct transitions. With only the radiative loss of a perfect absorber with that gap, a film's efficiency would be 21.4%.", "Spin–orbit coupling, which is left out, narrows the band gap by 0.08 eV, and may move the onsets by as much.", "The remaining notes are on the crystal's structure and ground state.", "At its size, the gap in r²SCAN is typically 20 to 40% too narrow, by our tests, and can be under half the real one."]}, "run_times": {"this_property": ["HSE06 single point with band energies (50 atoms, 12 k-points, bands at 10 k-points): 86 s on 32 vCPUs (AMD EPYC).", "r²SCAN single point with independent-particle optics (50 atoms, 48 k-points, 443 bands, k·p interpolation between the k-points): 3.0 min on 16 vCPUs (AMD EPYC).", "r²SCAN single point with independent-particle optics (50 atoms, 48 k-points, 1 k-point for the optics, 128 empty bands): 81 s on 16 vCPUs (AMD EPYC).", "Together these used 1.9 vCPU-hours."]}}